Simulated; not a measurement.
{"formula": "VRh4Zn2In", "space_group": "P4/mmm", "property": "electric field gradients and quadrupole couplings", "method": {"name": "r²SCAN", "program": "dft", "known_error": "In our tests on 74 crystals, 83 quadrupole couplings of various elements lay typically 10% from the measured ones, and within 25% four times in five, though small ones can be far off."}, "notes": ["The gradients are for atoms at rest. Vzz is the tensor's principal value of largest size. A coupling is the size of eQVzz/h, for the isotope's tabulated quadrupole moment Q (Stone, IAEA, INDC(NDS)-0833, 2021). A site's number counts its element's sites in the structure's order.", "Spin–orbit coupling is left out, which can move the gradients at and beside In. In our tests it moved some heavy elements' by next to nothing, and Bi's in Bi₂Se₃ by over half."], "caution": "Some of these results are doubtful; see the notes after them.", "values": {"sites": {"V": {"Vzz_1e21_V_per_m2": 0.68, "asymmetry": 0.0, "isotope": "51V", "quadrupole_coupling_size_MHz": 0.858, "highest_NQR_line_MHz": 0.184}, "Rh": {"Vzz_1e21_V_per_m2": -4.11, "asymmetry": 0.7}, "Zn1": {"Vzz_1e21_V_per_m2": -0.63, "asymmetry": 0.0, "isotope": "67Zn", "quadrupole_coupling_size_MHz": 1.85, "highest_NQR_line_MHz": 0.554}, "Zn2": {"Vzz_1e21_V_per_m2": 1.05, "asymmetry": 0.0, "isotope": "67Zn", "quadrupole_coupling_size_MHz": 3.09, "highest_NQR_line_MHz": 0.927}, "In": {"Vzz_1e21_V_per_m2": -1.17, "asymmetry": 0.0, "Vzz_axis": "along c", "isotope": "115In", "quadrupole_coupling_size_MHz": 21.9, "highest_NQR_line_MHz": 3.65}}}, "structure": {"cell": {"a": 4.244, "c": 6.27}, "sites": [["V", "1a", 0, 0, 0], ["Rh", "4i", 0, 0.5, 0.2357], ["Zn", "1b", 0, 0, 0.5], ["Zn", "1c", 0.5, 0.5, 0], ["In", "1d", 0.5, 0.5, 0.5]], "relaxed_in": "r²SCAN", "starting_structure": "a calculated one from the Open Quantum Materials Database"}, "ground_state": {"method": "r²SCAN", "program": "dft", "energy_above_hull_meV_per_atom": 17, "magnetic_order": "none"}, "notes_on_the_results": {"notes": ["By Löwdin's projections, In's p orbital along the axis of Vzz holds 0.85 electrons, and the two across it 0.88 each on average. These counts move charge from anions to cations, so they compare only between sites with like neighbours, and to about 0.03 electron. In our tests an imbalance of under 0.2 electron followed the gradient poorly.", "At V, Rh, Zn1 and Zn2, a coarser mesh of k-points may change the gradient by up to a quarter, or by 0.04 × 10²¹ V/m² where it is small."]}, "run_times": {"this_property": ["r²SCAN single point with electric field gradients (8 atoms, 3,528 k-points): 19 s on 16 vCPUs (AMD EPYC).", "r²SCAN single point with electric field gradients (8 atoms, 1,620 k-points): 27 s on 4 vCPUs (AMD EPYC).", "r²SCAN single point (8 atoms, 768 k-points): 21 s on 4 vCPUs (AMD EPYC).", "Together these used 8.3 vCPU-minutes."]}}